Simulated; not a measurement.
{"formula": "Li2WSiN4", "space_group": "I-4", "property": "band gap", "method": {"name": "HSE06, without phonons or spin–orbit coupling, but for the values that name the coupling", "program": "dft", "known_error": "In our tests on 150 semiconductors to which it gave 1 to 4 eV, HSE06 missed the measured gap by 0.3 eV on average, and was up to about 1 eV too narrow in ionic ones."}, "notes": ["HSE06's band edges were sought on its k-mesh, at points where the ground state's bands lie at or near their edges, and where its own levels pointed to a narrower gap. So a place that symmetry doesn't fix is usually taken from those bands, and is only rough.", "The change that spin–orbit coupling makes to the gap is from HSE06 made self-consistent with it.", "In our tests on 16 gaps under 4 eV, HSE06 with the coupling was 0.2 eV narrower than measured on average, and it can be 1 eV narrower in an ionic crystal.", "Coordinates of k are in the reciprocal axes of the conventional cell."], "values": {"band_gap_eV": 3.77, "gap_type": "indirect", "valence_top_at": "near k = (0.63, 0.03, 0)", "conduction_bottom_at": "zone-boundary point k = (0, 0, 1)", "least_direct_gap_eV": 3.89, "least_direct_gap_at": "zone-boundary point k = (0, 0, 1)", "band_gap_with_spin_orbit_eV": 3.7, "least_direct_gap_with_spin_orbit_eV": 3.86}, "structure": {"cell": {"a": 4.662, "c": 8.383}, "sites": [["Li", "2a", 0, 0, 0], ["Li", "2c", 0, 0.5, 0.25], ["W", "2b", 0, 0, 0.5], ["Si", "2d", 0, 0.5, 0.75], ["N", "8g", 0.1887, 0.2638, 0.6286]], "relaxed_in": "r²SCAN", "starting_structure": "a calculated one from the Alexandria database"}, "ground_state": {"method": "r²SCAN", "program": "dft", "energy_above_hull_meV_per_atom": 29, "band_gap_eV": 2.96, "band_gap_with_spin_orbit_eV": 2.89, "magnetic_order": "none"}, "run_times": {"this_property": ["HSE06 single point with band energies, 2 runs (8 atoms): 12 s (4×4×4 k-mesh, bands at 1 k-point) and 15 s (5×5×5 k-mesh, bands at 3 k-points) on 16 vCPUs (Intel Xeon).", "HSE06+SOC single point with band energies (8 atoms, 4×4×4 k-mesh, bands at 1 k-point): 35 s on 16 vCPUs (Intel Xeon).", "Together these used 17 vCPU-minutes."]}}